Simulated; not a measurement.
{"formula": "SrNi3Zn9", "space_group": "C2/m", "property": "Bader charges", "method": {"name": "r²SCAN, with Bader's analysis of the density", "program": "our DFT code", "known_error": "In our tests on over 100 crystals, our DFT code's and VASP's mean charges of an element differed by 0.01 e in the median, and by about 0.3 e at most, in perchlorates, where our DFT code's match a calculation with all the electrons."}, "notes": ["Sites are numbered by element in the order of the structure's list, and are given only where an element's atoms differ by 0.05 e or more.", "A Bader charge is not an oxidation state: in a salt it's usually smaller, and in an alloy it also counts how the atoms share the space.", "Our own script averages the atoms' charges, and gives any maximum of the density on a bond between two like atoms of a non-metal or metalloid to those atoms.", "Electrons between the atoms, as in an electride, count as an atom's unless the density has a maximum there."], "structure": {"cell": {"a": 4.951, "b": 12.487, "c": 6.673, "beta": 112.72}, "sites": [["Sr", "2a", 0, 0, 0], ["Ni", "2d", 0, 0.5, 0.5], ["Ni", "4e", 0.25, 0.25, 0], ["Zn", "2c", 0, 0, 0.5], ["Zn", "8j", 0.1122, 0.3809, 0.2279], ["Zn", "8j", 0.1868, 0.1776, 0.3409]], "relaxed_in": "r²SCAN", "starting_structure": "a calculated one from the Alexandria database"}, "values": {"mean_charges_e": {"Sr": 1.32, "Ni": -0.4, "Zn": -0.01}, "charges_of_unlike_sites_e": {"Ni1": -0.44, "Ni2": -0.38, "Zn1": -0.11, "Zn2": -0.04, "Zn3": 0.04}, "mean_basin_volumes_Å3": {"Sr": 16.8, "Ni": 13.9, "Zn": 14.6}}, "ground_state": {"method": "r²SCAN", "program": "our DFT code", "energy_above_hull_meV_per_atom": 44, "magnetic_order": "none"}, "run_times": {"this_property": ["Our DFT code, r²SCAN single point with Bader charges (13 atoms, 480 k-points): 24 s on 16 vCPUs (AMD EPYC)."]}}